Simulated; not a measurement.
{"formula": "BaCa2Au", "space_group": "Cmcm", "property": "plasma frequency and Fermi velocity", "method": {"name": "r²SCAN", "program": "The DFT code and BoltzTraP2 26.3.1", "known_error": "In our tests on 28 metals, its plasma frequencies missed the measured ones by 13% in the median and were mostly too high, most of all in the magnets Fe and FeSn, at 1.7 and 2.6 times the measured."}, "notes": ["BoltzTraP2 interpolated the bands from 855 irreducible k-points. The sums over the Fermi surface are at 300 K, without spin–orbit coupling. The plasma frequency is Drude's, unscreened. All electrons are taken to have one mean free path λ, which isn't calculated. Correlations that make electrons heavier are left out.", "These are the figures of the magnetic order that is given, and can change much with that order."], "caution": "The crystal's structure or ground state is in some doubt; see the notes after the results.", "structure": {"cell": {"a": 4.324, "b": 14.339, "c": 9.755}, "sites": [["Ba", "4c", 0, 0.067, 0.25], ["Ca", "8f", 0, 0.341, 0.0681], ["Au", "4c", 0, 0.7484, 0.25]], "relaxed_in": "r²SCAN", "starting_structure": "a calculated one from the Alexandria database"}, "values": {"plasma_frequency_eV": 2.69, "rms_fermi_velocity_1e5_m_per_s": 3.32, "resistivity_times_mean_free_path_1e-16_ohm_m2": 24.3, "lowest_plasma_frequency_eV": 2.63, "highest_plasma_frequency_eV": 2.77, "resistivity_times_mean_free_path_along_best_axis_1e-16_ohm_m2": 22.5, "resistivity_times_mean_free_path_along_worst_axis_1e-16_ohm_m2": 25.4, "spin_polarisation_of_current_percent": 7}, "ground_state": {"method": "r²SCAN", "program": "dft", "energy_above_hull_meV_per_atom": 44, "magnetic_order": "ferromagnetic", "kind_of_order_is_decided_in_this_method": false}, "notes_on_the_results": {"notes": ["The plasma frequency is 2.77 eV along b, 2.68 along a and 2.63 along c, with a root mean square of 2.69.", "The resistivity times λ is 22.5 × 10⁻¹⁶ Ω m² along b, 25.1 along a and 25.4 along c, with a harmonic mean of 24.3.", "The mean plasma frequency is 1.97 eV for the majority spin and 1.84 eV for the minority spin, which add in squares. In these sums the two spins have 0.45 and 0.50 states per eV and atom, with root-mean-square velocities of 3.53 and 3.13 × 10⁵ m/s. With one relaxation time, the current's spin polarisation is 7%, in favour of the majority spin.", "The remaining notes are on the crystal's structure and ground state.", "The magnetic order is undecided, since no order with opposed spins was tried. DFT often gives a metal weak moments that the real one lacks, so this one's may not be real."]}, "run_times": {"this_property": ["r²SCAN single point with band energies, 7 runs (8 atoms, 288 k-points, spin-polarised): from 38 s (bands at 144 k-points) to 80 s (bands at 855 k-points) on 16 vCPUs (AMD EPYC), summing to 7.1 min.", "BoltzTraP2, band interpolation and Boltzmann transport, 4 runs (8 atoms): from 3 s (15 bands, 66 irreducible k-points) to 7 s (16 bands, 855 irreducible k-points) on 4 vCPUs (AMD EPYC), summing to 18 s.", "Together these used 1.9 vCPU-hours."]}}